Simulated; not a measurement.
{"formula": "Y2CoSn6", "space_group": "Cmmm", "property": "relaxed structure and formation energy", "method": {"name": "r²SCAN", "program": "dft", "known_error": "On alloys and other crystals with few anions or none in our tests, it missed measured formation enthalpies by 0.05 eV per atom and volumes by 1.5% on average. Its competing phases and elements may have used any of our builds. Put on one zero, their energies agreed within 0.13 meV per atom in nine of ten, but about one magnetic run in fifty ended in another state."}, "notes": ["A learned potential took the relaxation's first steps, and DFT finished it. No distortion of lower symmetry was looked for, except any that an order of spins or orbitals brings, so the crystal may be unstable against one.", "The values with spin–orbit coupling rest on a further run, with no atom moved. All the others leave it out.", "The hull is built from a list of measured and predicted phases of these elements, in the same method. Most of those were relaxed by a learned potential and then loosely by DFT, which in a few left the potential's cell as it was.", "In our tests the cohesive energies of 22 transition metals missed by 0.4 eV per atom on average, and a compound carries its elements' errors in proportion.", "The states at the Fermi level are averaged over about 0.1 eV.", "A label such as Sn1 counts that element's sites, in the structure's order.", "The formation energy is relative to hcp Y (ferromagnetic in r²SCAN, unlike the real metal; the moments lower that metal by about 40 meV per Y atom), ferromagnetic fcc Co (lower in r²SCAN than its usual form) and grey Sn.", "Our list of phases has no other structure of this formula, so none was compared.", "r²SCAN puts the magnetic metals Cr, Fe and Co too low in energy beside many of their compounds, so one that has been made can seem unstable, most of all where that element is among its competing phases. In our tests, the formation energies of CoSb, Co₂P, Zr₂Co, HfCo₂, FeGe, FeSi and Cr₃Si lay about 0.1 to 0.2 eV per atom above measured ones, but those of Pt's alloys with Cr or Fe (CrPt₃, FePt, FePt₃ and Fe₃Pt) lay about as far below. r²SCAN puts grey tin, the reference for Sn, about 0.1 eV per atom too far below white tin, the metal (against the real difference in Mehl et al., arXiv:2010.07168). So a metal's formation energy can be about 0.1 eV too high for each Sn atom, as our fit to measured intermetallics also finds, with a wide scatter. That changes its energy above the hull only where elemental Sn is a competing phase."], "values": {"formation_energy_eV_per_atom": -0.412, "energy_above_hull_meV_per_atom": 15, "cohesive_energy_eV_per_atom": 4.03, "band_gap_eV": 0.0, "states_at_fermi_level_per_eV_per_atom": 0.4, "unenhanced_sommerfeld_coefficient_mJ_per_K2_per_mol_of_atoms": 0.93, "density_g_per_cm3": 7.25, "volume_Å3_per_atom": 24.14, "magnetic_order": "none", "formation_energy_with_spin_orbit_eV_per_atom": -0.412, "band_gap_with_spin_orbit_eV": 0.0, "states_at_fermi_level_with_spin_orbit_per_eV_per_atom": 0.4, "dimensions_of_bonding": 3, "is_polar": false, "nearest_neighbours_Å": {"Co–Sn": 2.65, "Sn–Sn": 2.93, "Y–Sn": 3.16}, "neighbours": {"Y": "10 Sn at 3.16 to 3.49 Å", "Co": "8 Sn (4 at 2.65 and 4 at 2.67 Å) [cube]", "Sn1": "2 Co at 2.67 Å (111° apart), 5 Sn (1 at 3.03 and 4 at 3.08 Å) and 2 Y at 3.31 Å", "Sn2": "2 Co at 2.65 Å (109° apart), 5 Sn at 3.08 Å and 2 Y at 3.32 Å", "Sn3": "2 Sn at 2.93 Å and 6 Y (4 at 3.16 and 2 at 3.49 Å)"}, "lowest_mixture_of_other_formulas": [{"formula": "Y2Sn5", "space_group": "Pmmn", "share_of_atoms": 0.778, "formation_energy_eV_per_atom": -0.549, "structure_is_by_analogy": true}, {"formula": "Co", "share_of_atoms": 0.111}, {"formula": "Sn", "share_of_atoms": 0.111}], "energy_above_that_mixture_meV_per_atom": 15}, "structure": {"cell": {"a": 4.303, "b": 22.967, "c": 4.398}, "sites": [["Y", "4i", 0, 0.1755, 0], ["Co", "2c", 0.5, 0, 0.5], ["Sn", "4i", 0, 0.434, 0], ["Sn", "4j", 0, 0.067, 0.5], ["Sn", "4j", 0, 0.2933, 0.5]], "relaxed_in": "r²SCAN", "before_relaxation": {"source": "a calculated one from the Open Quantum Materials Database", "space_group": "Cmmm", "cell": {"a": 4.341, "b": 22.888, "c": 4.437}, "sites": [["Y", "4i", 0, 0.1778, 0], ["Co", "2c", 0.5, 0, 0.5], ["Sn", "4i", 0, 0.4323, 0], ["Sn", "4j", 0, 0.0684, 0.5], ["Sn", "4j", 0, 0.2947, 0.5]]}}, "notes_on_the_results": {"notes": ["The relaxed crystal is itself among the listed phases, one from OQMD.", "No lower state came from starting with parallel or opposed spins."]}, "run_times": {"relaxation_and_ground_state": ["The learned potential PET-OMat, first guess at the structure, which DFT may not use (9 atoms): 8 s on 4 vCPUs (Intel Xeon).", "r²SCAN single point, 8 runs: from 7 s (9 atoms, 160 k-points, light settings) to 71 s (18 atoms, 80 k-points, spin-polarised, light settings) on 4 vCPUs, summing to 3.0 min.", "r²SCAN single point (18 atoms, 144 k-points, spin-polarised, light settings): 4 s on one H100 GPU.", "r²SCAN single point, 2 runs (18 atoms, 80 k-points, spin-polarised, light settings): 22 to 27 s each on 16 vCPUs (Intel Xeon).", "r²SCAN relaxation (9 atoms, 243 k-points, 6 steps): 2.0 min on 4 vCPUs (AMD EPYC 7R43).", "r²SCAN single point with band energies (9 atoms, 243 k-points, bands at 198 k-points): 23 s on 4 vCPUs (Intel Xeon 6975P-C).", "r²SCAN single point with density of states (9 atoms, 100 k-points, 800-point k-mesh for the density of states): 20 s on 4 vCPUs (Intel Xeon Platinum 8488C).", "r²SCAN+SOC single point with density of states (9 atoms, 100 k-points, 800-point k-mesh for the density of states): 45 s on 16 vCPUs (AMD EPYC).", "Together these used 48 vCPU-minutes and 4 s of an H100."]}}